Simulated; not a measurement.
{"title": "Diffusion of Sb through ZrC, by C vacancies", "series": ["Guests in ZrC, on the C site", "Sb in conducting carbides, on a non-metal's site"], "method": "Plane-wave PAW DFT in our DFT code, in a neutral periodic cell of the ideal crystal, of fixed size, at 0 K, with no zero-point energy or spin–orbit coupling. The learned potentials PET-MAD-S 1.6 and PET-OMat-S 1.0 proposed starting structures, and give none of the values. r²SCAN relaxed them with quicker settings: a 2×2×2 k-mesh, a smearing of 0.2 eV, coarser grids, larger cores for a host's late metals, and plane waves that fade out around 390 eV. r²SCAN's energies are single points at those structures, on a 5×5×5 mesh (interpolated from a coarser one) with that cutoff at 390 eV and a search for lower electronic and magnetic states, and are extrapolated from a smearing of 0.1 eV to none. PBEsol, RPBE and optB86b-vdW gave single points on the coarse mesh, with spin only where r²SCAN has moments and with those structures stretched to each one's own lattice, and take r²SCAN's correction for the mesh.", "search": "As the barrier was high, each potential led a search of its own. In the one that is kept, the potential found 9 forms and tried 90 paths between them. Over both, r²SCAN made 25 relaxations, screened the saddles that could matter by single points, and made 16 climbing-image elastic bands, from bent starts. No saddle's vibrations were calculated. The search allows one vacancy, within 6.0 Å of the guest, and at most one host atom on a wrong site, so it leaves out clusters of vacancies. This is diffusion through the perfect lattice, while in a real film grain boundaries are often much faster.", "definitions": "The migration barrier is the highest saddle of the lowest path found on which the guest can travel without end, over the defect's lowest form. The pair has to travel as a whole, so the vacancy must also get round the guest, or leave it and come back. A binding energy is positive where the two attract. The activation energies are the highest saddle over the lone guest on its site, with and without the cost of making the vacancy, and hold at low temperature while few guests are paired. But where a vacancy costs less than the binding energy, most guests on these sites are paired in equilibrium, so the one with equilibrium vacancies counts from the pair, and equals the migration barrier. Clusters aren't allowed for. A guest that prefers another sort of site has to pay that difference too. A removed host atom goes to a reservoir at either of two limits. Each is where the host meets that pure element (hexagonal close-packed Zr; diamond) or, if that comes first, where the other element's vacancies cost nothing. Each method has its own limits, which are named as in r²SCAN. These are outer bounds, which ignore antisites, the host's other compounds and any that the guest would form. A relaxation volume is by how much the defect would swell a free crystal, and directions are on the conventional cell's three axes.", "known_errors": "Against measurements, the main method's activation energies with equilibrium vacancies, taken at a pure element's chemical potential or midway between the two and not at these records' narrower limits, were 51% off on average (2.25 eV, and at worst 101% too high, for Mo in MoSi₂) for 10 cases in TiC, ZrC, NbC, NiAl, MoSi₂, TiSi₂, CoSi₂ and TiN, and 9 were too high. That misses our mark for the values. The other functionals erred alike. The cell's size and the search's limits explain a part. The rest, which wasn't tested, is probably that real samples are off stoichiometry, and diffuse by clusters of defects or along boundaries. So diffusion in a real film may be many decades faster. The barrier wasn't checked apart from the other terms. In tests, a final mesh 1.6 times as dense moved 9 barriers by 0.01 eV on average (0.4% of their size, and 0.03 eV at most), and 21 vacancies' formation energies by 0.03 eV on average (1.4% of their size, and 0.13 eV at most). Cells of twice the size moved 14 barriers by 0.09 eV on average (3.0% of their size, and 0.39 eV at most), and 12 vacancies' formation energies by 0.07 eV on average (2.3% of their size, and 0.29 eV at most). VASP in our DFT code's place moved 7 barriers by 0.01 eV on average (0.3% of their size, and 0.02 eV at most), and 4 vacancies' formation energies by 0.01 eV on average (0.3% of their size, and 0.02 eV at most). The search can miss a lower path or form. Of 53 routes that a test searched again, twice as hard and with other potentials, 4 ended with a saddle or a resting form over 0.1 eV lower, and 2 with one that much higher, by up to 23% of the barrier. Binding energies are less sure in proportion. The denser mesh moved 7 of them by 0.03 eV on average (9% of their size, and 0.06 eV at most), and the larger cells moved 10 by 0.04 eV (10%, and 0.14 eV at most).", "host": {"name": "ZrC", "structure": "rock salt", "space_group": "Fm-3m (225)", "r²SCAN lattice constants, Å": [4.712, 4.712, 4.712], "r²SCAN bulk modulus, GPa": 230, "supercell": "128 sites, at least 13.33 Å from their images", "formation energy, eV per atom": {"r²SCAN": -1.06, "PBEsol": -0.93, "RPBE": -0.92, "optB86b-vdW": -0.99}, "r²SCAN mean Bader charges, e": {"Zr": 2.0, "C": -2.0}, "r²SCAN chemical potentials, in eV from the pure elements'": {"Zr-rich (where C vacancies cost nothing)": {"Zr": -0.98, "C": -1.14}, "C-rich": {"Zr": -2.13, "C": 0.0}}}, "values": {"migration barrier, eV": {"r²SCAN": 3.49, "PBEsol": 3.38, "RPBE": 3.14, "optB86b-vdW": 3.47}, "vacancy's formation energy, eV": {"against pure C": {"r²SCAN": 1.14, "PBEsol": 0.97, "RPBE": 0.88, "optB86b-vdW": 1.19}, "Zr-rich (where C vacancies cost nothing)": {"r²SCAN": 0.0, "PBEsol": 0.0, "RPBE": 0.0, "optB86b-vdW": 0.0}, "C-rich": {"r²SCAN": 1.14, "PBEsol": 0.97, "RPBE": 0.88, "optB86b-vdW": 1.19}}, "activation energy with equilibrium vacancies, eV": {"Zr-rich (where C vacancies cost nothing)": {"r²SCAN": 3.49, "PBEsol": 3.38, "RPBE": 3.14, "optB86b-vdW": 3.47}, "C-rich": {"r²SCAN": 4.42, "PBEsol": 4.14, "RPBE": 3.81, "optB86b-vdW": 4.45}}, "binding energy of the lowest pair, eV": {"r²SCAN": 0.22, "PBEsol": 0.22, "RPBE": 0.21, "optB86b-vdW": 0.21}, "activation energy at a fixed concentration of vacancies, eV": {"r²SCAN": 3.27, "PBEsol": 3.17, "RPBE": 2.93, "optB86b-vdW": 3.26}, "r²SCAN binding energy of a pair 5.77 Å apart, partly with the quicker settings, eV": 0.07, "the path's highest hop that moves the guest": {"in which": "the guest moves 3.16 Å", "its top over the lowest pair, eV": {"r²SCAN": 3.06, "PBEsol": 2.94, "RPBE": 2.77, "optB86b-vdW": 2.98}}, "directions": "That barrier is for travel in all three dimensions.", "agreement": "r²SCAN, PBEsol, RPBE and optB86b-vdW put the migration barrier from 3.14 to 3.49 eV, a spread of 10% of r²SCAN's value."}, "rates": {"about": "Each is log₁₀ of a rate in s⁻¹, as ν exp(−E/kT) with that functional's energy. ν is 11 THz, the frequency in a sine-shaped well of the limiting hop's r²SCAN height, length and mass. That leaves out the entropy and the number of equivalent hops, which can add two or more decades, and an error of 0.1 eV is 0.75 decades at 400 °C.", "one pair's passages over the highest saddle": {"100 °C": {"r²SCAN": -34.1, "PBEsol": -32.7, "RPBE": -29.4, "optB86b-vdW": -33.8}, "400 °C": {"r²SCAN": -13.1, "PBEsol": -12.3, "RPBE": -10.5, "optB86b-vdW": -12.9}, "800 °C": {"r²SCAN": -3.4, "PBEsol": -2.8, "RPBE": -1.7, "optB86b-vdW": -3.3}}}, "the lowest form, in r²SCAN": {"form": "The guest is on a site of C, 0.09 Å from its centre. Empty site: C (3.2 Å from the guest).", "guest's nearest atoms' distances, Å": {"Zr": [2.58, 2.58, 2.6, 2.6, 2.63, 2.63], "C": [3.33, 3.33, 3.33, 3.33]}, "guest's moment, μB": 0.0, "relaxation volume, Å³": 22.8, "atoms around the guest (x y z from it, Å)": "Zr 0.00 2.57 -0.21; Zr 0.00 -0.21 2.57; Zr 2.60 -0.06 -0.06; Zr -2.60 -0.06 -0.06; Zr 0.00 -2.63 -0.06; Zr 0.00 -0.06 -2.63; C -2.38 -0.06 2.33; C 2.38 -0.06 2.33; C 2.38 2.33 -0.06; C -2.38 2.33 -0.06; C 0.00 2.34 -2.41; C 0.00 -2.41 2.34; C 2.38 -0.06 -2.44; C 2.38 -2.44 -0.06; C -2.39 -2.44 -0.06; C -2.39 -0.06 -2.44; C 0.00 -2.43 -2.43"}, "the highest saddle, in r²SCAN": {"on a hop in which": "an atom of C moves 3.36 Å", "that atom's nearest atoms' distances, Å": {"Sb": [2.12], "Zr": [2.13, 2.14, 2.55, 2.55], "C": [2.65]}, "guest's nearest atoms' distances, Å": {"C": [2.12], "Zr": [2.62, 2.62, 2.62, 2.62, 2.62, 2.67]}, "guest's Bader charge, e": -0.58, "guest's Bader volume, Å³": 20.8, "guest's moment, μB": 0.0, "relaxation volume, Å³": 30.0, "atoms around the guest (x y z from it, Å)": "C -1.05 -1.51 -1.05; Zr -0.04 0.24 -2.61; Zr -2.61 0.24 -0.05; Zr 0.25 -2.60 0.25; Zr 0.02 0.09 2.62; Zr 2.62 0.09 0.02; Zr 0.00 2.67 0.00; C 0.02 -2.29 2.44; C 2.44 -2.29 0.02; C -2.37 0.08 2.36; C 2.36 0.08 -2.37; C 2.39 0.09 2.39; C 0.00 2.45 -2.38; C -2.38 2.45 0.00; C 2.38 2.46 0.01; C 0.01 2.46 2.38; C -2.47 0.22 -2.47"}, "path": {"about": "Energies here are r²SCAN's with the quicker settings, over form A, which is the lowest with the final ones. These hops can be repeated without end, and each round advances the guest by 1.67 Å along [1 0 1] on average.", "forms": {"A": {"energy, eV": 0.0, "form": "The guest is on a site of C, 0.09 Å from its centre. Empty site: C (3.2 Å from the guest)."}}, "hops": [{"from": "A", "to": "A", "in which": "an atom of C moves 3.36 Å", "top, eV": 3.47}, {"from": "A", "to": "A", "in which": "the guest moves 3.16 Å", "top, eV": 3.09}]}, "run_times": ["r²SCAN relaxation of the perfect supercell, in our DFT code (128 atoms): 56 s on 16 vCPUs (AMD EPYC).", "r²SCAN single points at the full cutoff, on the fine mesh with a search for lower electronic states, and on the coarse mesh, in our DFT code, 2 runs (127 to 128 atoms): 650 to 667 s each on 16 vCPUs (AMD EPYC).", "single points in PBEsol, RPBE, optB86b-vdW, in our DFT code, 2 runs (127 to 128 atoms): 83 to 88 s each on 8 vCPUs (AMD EPYC).", "relaxations of a reference crystal or molecule in each functional, in our DFT code, 8 runs (2 to 8 atoms): 4 to 56 s each on 8 vCPUs (AMD EPYC).", "a search for forms and paths with the learned potential PET-OMat-S 1.0, which only proposes structures (127 atoms): 796 s on 8 vCPUs (Intel Xeon).", "a stretch of the search for the lowest path, which is many r²SCAN relaxations and elastic bands, in our DFT code, 2 runs (127 atoms): 92 to 249 s each on one H100.", "a search for forms and paths with the learned potential PET-MAD-S 1.6, which only proposes structures (127 atoms): 3,656 s on 8 vCPUs (Intel Xeon).", "r²SCAN single points at the full cutoff, on the fine mesh with a search for lower electronic states, and on the coarse mesh, in our DFT code, 4 runs (127 to 128 atoms): 26 to 47 s each on one H100.", "single points in PBEsol, RPBE, optB86b-vdW, in our DFT code, 2 runs (127 to 128 atoms): 10 to 19 s each on one H100.", "a search for single sites' forms with the learned potential PET-OMat-S 1.0, which only proposes structures, 2 runs (127 to 128 atoms): 72 to 507 s each on 4 vCPUs (AMD EPYC).", "r²SCAN relaxations of one site, in our DFT code, 2 runs (127 to 128 atoms): 49 to 81 s each on 8 vCPUs (AMD EPYC, AMD EPYC 9755)."]}